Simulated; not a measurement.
{"series": "Core levels of NHx-ended nitrides", "what_changes": "the nitride", "about": "These values are gathered from the members' own records, and the series may have further members that aren't given here. A pair of members is compared in the methods that have both. The methods disagree on it if two put it in opposite orders, each by more than any stated margin, and it's otherwise too close to tell if one is within that margin. Signs are counted likewise. A percentage is null where the mean size is within the margin. Agreement between methods doesn't show that they're right.", "quantities": [{"quantity": "shift from the substrate's own line, of a top atom of the substrate's anion, in eV", "methods_and_checks": ["Plane-wave PAW DFT in VASP 6.6.1, as the difference of total energies with and without a core hole, corrected on a surface for the hole's periodic images. Each functional takes the same structure, which r²SCAN+rVV10 in our DFT code relaxed, mostly from a learned potential's proposal. Each element's binding energies are tied to one measured line, so the functionals' agreement on their size shows little, and it's their changes between members that test them. The runs have a frozen core, and on our test molecules r²SCAN's 2p shifts of Al, Si, P and S were on average 6 to 7% larger than all-electron PySCF's, by up to 0.6 eV, and some metals' were off by as large a share or more. A small shift whose initial- and final-state parts nearly cancel can be off by a larger one. A member with unlike atoms of an element gives the sort that its note names. Unless the quantity names an element, that atom can be of another element from one member to the next, as the one that binds comes first. Outside metals each face has its own zero, its vacuum level, so a change of binding energy between faces includes that of their potentials, and spectra wouldn't show it as it stands. Members can differ in their site and coverage, and their own records have the known errors."], "members": [{"member": "AlN(0001), with NH₂ on three in four of the top Al atoms and NH₃ on the rest", "note": "1s of N bonded to 2 H and Al; its own record has a doubt; its sort is unchecked against measurements. Its polar slab has a field that, by a PBEsol test of one ending, lowers the top's lines against the substrate's own by roughly 0.55 eV, which can be most of a shift.", "r²SCAN": 0.8, "HSE06": 0.72, "PBEsol": 0.72}, {"member": "β-Si₃N₄(0001) with 6.0 NH₂ and 6.0 NH per nm²", "note": "1s of N bonded to 2 H and Si; its sort is unchecked against measurements", "r²SCAN": 1.74, "HSE06": 1.73, "PBEsol": 1.61}, {"member": "TiN(111), with a full layer of NH in the places of the next N", "note": "1s of N bonded to H and 3 Ti; its sort is unchecked against measurements", "r²SCAN": -0.66, "RPBE": -0.72, "PBEsol": -0.77}, {"member": "GaN(0001), with NH₂ on three in four of the top Ga atoms and NH₃ on the rest", "note": "1s of N bonded to 2 H and Ga; its own record has a doubt; its sort is unchecked against measurements. Its polar slab has a field that, by a PBEsol test of one ending, lowers the top's lines against the substrate's own by roughly 0.2 eV, which can be most of a shift.", "r²SCAN": 0.92, "HSE06": 0.84, "PBEsol": 0.76}, {"member": "θ-TaN(0001), with a full layer of NH in the places of the next N", "note": "1s of N bonded to H and 3 Ta; its own record has a doubt; its sort is unchecked against measurements. Here the slab is probably too thin, so its own lines may be off by 0.4 eV, which can be most of a shift, and others are less sure.", "r²SCAN": -1.6, "RPBE": -1.56, "PBEsol": -1.58}], "agreement": {"margin": 0.1, "all methods": {"on_each_member's_sign": {"agree": 5, "disagree": 0}, "on_each_pair's_order": {"agree": 9, "disagree": 0, "too_close_to_tell": 1}}, "PBEsol against r²SCAN": {"on_each_member's_sign": {"agree": 5, "disagree": 0}, "on_each_pair's_order": {"agree": 9, "disagree": 0, "too_close_to_tell": 1}, "mean_difference": -0.092, "mean_absolute_difference_as_percent_of_the_mean_size": 8.7, "mean_absolute_difference_in_changes_between_members_as_percent_of_their_mean_size": 5.0}, "HSE06 against r²SCAN": {"on_each_member's_sign": {"agree": 3, "disagree": 0}, "on_each_pair's_order": {"agree": 3, "disagree": 0}, "mean_difference": -0.0567, "mean_absolute_difference_as_percent_of_the_mean_size": 4.9, "mean_absolute_difference_in_changes_between_members_as_percent_of_their_mean_size": 7.4}, "RPBE against r²SCAN": {"on_each_member's_sign": {"agree": 2, "disagree": 0}, "on_each_pair's_order": {"agree": 1, "disagree": 0}, "mean_difference": -0.01, "mean_absolute_difference_as_percent_of_the_mean_size": 4.4, "mean_absolute_difference_in_changes_between_members_as_percent_of_their_mean_size": 10.6}}}, {"quantity": "shift from the substrate's own line, of a top atom of the substrate's cation, metal or semiconductor, in eV", "methods_and_checks": ["Plane-wave PAW DFT in VASP 6.6.1, as the difference of total energies with and without a core hole, corrected on a surface for the hole's periodic images. Each functional takes the same structure, which r²SCAN+rVV10 in our DFT code relaxed, mostly from a learned potential's proposal. Each element's binding energies are tied to one measured line, so the functionals' agreement on their size shows little, and it's their changes between members that test them. The runs have a frozen core, and on our test molecules r²SCAN's 2p shifts of Al, Si, P and S were on average 6 to 7% larger than all-electron PySCF's, by up to 0.6 eV, and some metals' were off by as large a share or more. A small shift whose initial- and final-state parts nearly cancel can be off by a larger one. A member with unlike atoms of an element gives the sort that its note names. Unless the quantity names an element, that atom can be of another element from one member to the next, as the one that binds comes first. Outside metals each face has its own zero, its vacuum level, so a change of binding energy between faces includes that of their potentials, and spectra wouldn't show it as it stands. Members can differ in their site and coverage, and their own records have the known errors."], "members": [{"member": "AlN(0001), with NH₂ on three in four of the top Al atoms and NH₃ on the rest", "note": "2p3/2 of Al bonded to 4 N; its own record has a doubt; its sort is unchecked against measurements. Its polar slab has a field that, by a PBEsol test of one ending, lowers the top's lines against the substrate's own by roughly 0.55 eV, which can be most of a shift.", "r²SCAN": -0.36, "HSE06": -0.37, "PBEsol": -0.35}, {"member": "β-Si₃N₄(0001) with 6.0 NH₂ and 6.0 NH per nm²", "note": "2p3/2 of Si bonded to 4 N; only the highest 9 of the 18 such atoms; its sort is unchecked against measurements", "r²SCAN": 0.16, "HSE06": 0.16, "PBEsol": 0.16}, {"member": "TiN(111), with a full layer of NH in the places of the next N", "note": "2p3/2 of Ti bonded to 6 N; only the highest 12 of the 24 such atoms; its sort is unchecked against measurements", "r²SCAN": 0.2, "RPBE": 0.12, "PBEsol": 0.08}, {"member": "GaN(0001), with NH₂ on three in four of the top Ga atoms and NH₃ on the rest", "note": "2p3/2 of Ga bonded to 4 N; its own record has a doubt; its sort is unchecked against measurements. Its polar slab has a field that, by a PBEsol test of one ending, lowers the top's lines against the substrate's own by roughly 0.2 eV, which can be most of a shift.", "r²SCAN": -0.08, "HSE06": -0.09, "PBEsol": -0.07}, {"member": "θ-TaN(0001), with a full layer of NH in the places of the next N", "note": "4f7/2 of Ta bonded to 6 N; only the highest 12 of the 24 such atoms; its own record has a doubt; its sort is unchecked against measurements. Here the slab is probably too thin, so its own lines may be off by 0.4 eV, which can be most of a shift, and others are less sure.", "r²SCAN": -1.3, "RPBE": -1.19, "PBEsol": -1.16}], "agreement": {"margin": 0.1, "all methods": {"on_each_member's_sign": {"agree": 3, "disagree": 0, "too_close_to_tell": 2}, "on_each_pair's_order": {"agree": 9, "disagree": 0, "too_close_to_tell": 1}}, "PBEsol against r²SCAN": {"on_each_member's_sign": {"agree": 3, "disagree": 0, "too_close_to_tell": 2}, "on_each_pair's_order": {"agree": 9, "disagree": 0, "too_close_to_tell": 1}, "mean_difference": 0.008, "mean_absolute_difference_as_percent_of_the_mean_size": 13.3, "mean_absolute_difference_in_changes_between_members_as_percent_of_their_mean_size": 15.1}, "HSE06 against r²SCAN": {"on_each_member's_sign": {"agree": 2, "disagree": 0, "too_close_to_tell": 1}, "on_each_pair's_order": {"agree": 3, "disagree": 0}, "mean_difference": -0.00667, "mean_absolute_difference_as_percent_of_the_mean_size": 3.3, "mean_absolute_difference_in_changes_between_members_as_percent_of_their_mean_size": 1.9}, "RPBE against r²SCAN": {"on_each_member's_sign": {"agree": 2, "disagree": 0}, "on_each_pair's_order": {"agree": 1, "disagree": 0}, "mean_difference": 0.015, "mean_absolute_difference_as_percent_of_the_mean_size": 12.7, "mean_absolute_difference_in_changes_between_members_as_percent_of_their_mean_size": 12.7}}}]}